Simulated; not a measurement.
{"formula": "C21H15BrN2S", "space_group": "P-1", "property": "effective masses", "method": {"name": "r²SCAN+rVV10 without spin–orbit coupling or phonons, as the bare bands' conductivity masses, averaged over each edge's carriers at 300 K", "program": "The DFT code and BoltzTraP2 26.3.1"}, "notes": ["A carrier's mass is the harmonic mean over directions.", "The distance to the next band is the least at one k-point, among the states within 0.1 eV of the edge.", "Values are capped at 50 mₑ. A heavier mass is only rough, and the interpolation's noise can make it far too light.", "Coordinates of k are in the reciprocal axes of the conventional cell.", "The remaining notes are on the crystal's structure and ground state.", "In a crystal of molecules, the gap in r²SCAN+rVV10 was typically 35 to 45% narrower than by G₀W₀ in our tests."], "structure": {"cell": {"a": 9.694, "b": 10.031, "c": 10.207, "alpha": 71.03, "beta": 73.67, "gamma": 64.75}, "sites": [["C", "2i", 0.0296, 0.1985, 0.0023], ["C", "2i", 0.0025, 0.3227, 0.6418], ["C", "2i", 0.0179, 0.1773, 0.6459], ["C", "2i", 0.0343, 0.7431, 0.7352], ["C", "2i", 0.0532, 0.3244, 0.1531], ["C", "2i", 0.0876, 0.2949, 0.0211], ["C", "2i", 0.0619, 0.8663, 0.8876], ["C", "2i", 0.0939, 0.8391, 0.7542], ["C", "2i", 0.1321, 0.3532, 0.6347], ["C", "2i", 0.1636, 0.0615, 0.6422], ["C", "2i", 0.2556, 0.8616, 0.5195], ["C", "2i", 0.2664, 0.9659, 0.3899], ["C", "2i", 0.2772, 0.2373, 0.6321], ["C", "2i", 0.2935, 0.0915, 0.6354], ["C", "2i", 0.3212, 0.7063, 0.5215], ["C", "2i", 0.3353, 0.9177, 0.2666], ["C", "2i", 0.3646, 0.4516, 0.9919], ["C", "2i", 0.3887, 0.659, 0.3978], ["C", "2i", 0.3976, 0.7632, 0.2679], ["C", "2i", 0.4246, 0.3286, 0.0957], ["C", "2i", 0.4767, 0.7077, 0.1417], ["H", "2i", 0.0534, 0.1758, 0.8999], ["H", "2i", 0.0535, 0.7237, 0.6321], ["H", "2i", 0.0824, 0.8478, 0.3476], ["H", "2i", 0.1112, 0.5879, 0.3554], ["H", "2i", 0.0964, 0.3997, 0.1702], ["H", "2i", 0.1087, 0.9386, 0.9049], ["H", "2i", 0.157, 0.3471, 0.9344], ["H", "2i", 0.1201, 0.4664, 0.6323], ["H", "2i", 0.2187, 0.0859, 0.3855], ["H", "2i", 0.2784, 0.5599, 0.0088], ["H", "2i", 0.3192, 0.6235, 0.621], ["H", "2i", 0.3403, 1.0021, 0.1684], ["H", "2i", 0.3784, 0.2596, 0.6281], ["H", "2i", 0.4065, 0.001, 0.6323], ["H", "2i", 0.4368, 0.5394, 0.3997], ["N", "2i", 0.1802, 0.9129, 0.6423], ["N", "2i", 0.4209, 0.4299, 0.8594], ["S", "2i", 0.4425, 0.8213, 0.9744], ["Br", "2i", 0.3767, 0.3123, 0.2895]], "relaxed_in": "r²SCAN+rVV10", "starting_structure": "a measured one from the Crystallography Open Database"}, "values": {"electron_mass_mₑ": 9.0, "electron_masses_by_direction_mₑ": {"along b": 3.3, "at 12° from [10−1]": 34, "at 19° from [1−11]": "over 50"}, "electron_density_of_states_mass_mₑ": 10, "effective_density_of_conduction_states_at_300_K_per_cm3": 7.9e+20, "conduction_bottom_at": "zone-boundary point k = (0, 0.5, 0)", "distance_to_the_next_conduction_band_eV": 0.06, "hole_mass_mₑ": 4.9, "hole_masses_by_direction_mₑ": {"at 10° from the normal to the ab plane": 2.6, "at 4° from the normal to the ac plane": 6.4, "at 2° from a": 17}, "hole_density_of_states_mass_mₑ": 4.7, "effective_density_of_valence_states_at_300_K_per_cm3": 2.5e+20, "valence_top_at": "Γ", "distance_to_the_next_valence_band_eV": 0.01}, "ground_state": {"method": "r²SCAN+rVV10", "program": "dft", "energy_above_hull_meV_per_atom": 246, "magnetic_order": "none"}, "notes_on_the_results": {"notes": ["Electrons, whose edge lies at the zone-boundary point k = (0, 0.5, 0): 3.32 mₑ along b, 34.1 at 12° from [10−1] and 280 at 19° from [1−11], with a harmonic mean of 8.98. Their density-of-states mass, with all bands and valleys, is 9.97 mₑ. At the edge's own wavevector, the next band lies 0.26 eV higher. Among the states within 0.1 eV of the edge, that vertical distance falls to about 0.06 eV.", "The remaining notes are on the crystal's structure and ground state.", "Its volume ends 7% smaller than in the measured structure from which it began. The calculation leaves out thermal and zero-point expansion."], "on_the_method": {"known_error": "We have no test on crystals of molecules or on bands as narrow as its electrons' and holes', whose masses depend strongly on the functional, and whose real carriers often hop as small polarons."}}, "run_times": {"this_property": ["r²SCAN+rVV10 single point with band energies, 4 runs (80 atoms, 12 k-points): from 28 s (bands at 42 k-points) to 2.0 min (bands at 320 k-points) on 16 vCPUs (Intel Xeon), summing to 6.0 min.", "BoltzTraP2, band interpolation and Boltzmann transport (80 atoms, 4 bands, 301 irreducible k-points): 3 s on 4 vCPUs (AMD EPYC).", "Together these used 96 vCPU-minutes."]}}